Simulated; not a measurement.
{"formula": "Cs2OsCl4F2", "space_group": "I4/mmm", "property": "Mössbauer parameters", "of": {"nucleus": "189Os"}, "method": {"name": "r²SCAN+rVV10", "program": "dft", "known_error": "These runs use the DFT code's usual PAW data, as the ground state did."}, "notes": ["The parameters are for atoms at rest. Velocities are for the γ ray of 36.2 keV. The coupling is eQVzz, for the ground level's tabulated quadrupole moment Q of +860 mb (Stone, IAEA, INDC(NDS)-0833, 2021).", "The hyperfine field rests on the calculated magnetic order, leaves out its orbital and dipolar parts, which can be as large, and isn't given as a value. It has hardly been tested at this nucleus, and may be several times off.", "The isomer shift is against a source of ¹⁸⁹Ir, from the density at the nucleus by a straight line that is fitted to the measured shifts of 5 sites. So few sites, none of them in an alloy, make the known error itself unsure, and three of them are complex ions, which we calculated in salts of our own choice. We haven't compared this nucleus's calculated couplings with measured ones.", "Spin–orbit coupling is left out, which can move the gradients at and beside Os. In our tests it moved some heavy elements' by next to nothing, and Bi's in Bi₂Se₃ by over half.", "The gradients are those of the magnetic state, whose order, uneven filling of the orbitals or slight distortion can give a site a gradient or an asymmetry that the structure's symmetry forbids.", "The gradient at Os depends on how its open d shell is filled, which spin–orbit coupling, left out here, can change. In our tests on four salts of Fe with nearly degenerate d orbitals, the splittings were mostly 1.6 to 3 times too large.", "The remaining notes are on the crystal's structure and ground state.", "Without a U, the gap in r²SCAN+rVV10 of a compound with moments on an open d shell can be several times too narrow.", "With spin–orbit coupling a gap in r²SCAN+rVV10 is usually too narrow, so it needn't be nearer the real one than the gap without.", "The magnetic orders were compared without spin–orbit coupling, which is strong on Os, and can change which is lowest.", "r²SCAN+rVV10 can choose the wrong magnetic order, or give one to a crystal that really has none."], "caution": "The crystal's structure or ground state is in some doubt; see the notes after the results.", "structure": {"cell": {"a": 6.994, "c": 10.011}, "sites": [["Cs", "4d", 0, 0.5, 0.25], ["Os", "2a", 0, 0, 0], ["Cl", "8h", 0.238, 0.238, 0], ["F", "4e", 0, 0, 0.1912]], "relaxed_in": "r²SCAN+rVV10", "starting_structure": "a calculated one, made by putting other elements into a structure from the Materials Project or the Crystallography Open Database and relaxing it with the learned potential PET-OMat"}, "values": {"sites": {"Os": {"isomer_shift_mm_per_s": 0.95, "quadrupole_coupling_mm_per_s": 18.97, "Vzz_1e21_V_per_m2": 26.6, "asymmetry": 0, "Vzz_axis": "along c (towards a neighbouring F)", "contact_hyperfine_field_T": null}}}, "ground_state": {"method": "r²SCAN+rVV10", "program": "dft", "energy_above_hull_meV_per_atom": 5, "magnetic_order": "antiferromagnetic"}, "notes_on_the_results": {"notes": ["At Os the calculation gives a contact hyperfine field of size 79.5 T.", "By Löwdin's projections in the DFT code, Os's d orbitals hold 6.11 electrons, and dxy + dx²−y² − (dxz + dyz)/2 − dz² is +0.89, with z along the axis of Vzz. These counts move charge from anions to cations, so they compare only between sites with like neighbours, and to about 0.03 electron. A positive imbalance makes Vzz more positive, but uneven p orbitals, which aren't counted, often outweigh it.", "The remaining notes are on the crystal's structure and ground state.", "By the formula's charges, its Os has four 5d electrons, and in an octahedron spin–orbit coupling usually leaves such an ion with no moment (J = 0). So the real crystal may well have no moments on Os, and no order of them. In our tests K₂OsBr₆ and Ba₂YIrO₆ kept their moments even with the coupling, though both are really non-magnetic (Warzanowski et al., doi:10.1103/PhysRevB.108.125120, 2023; and Hammerath et al., arXiv:1707.06027, 2017)."]}, "run_times": {"this_property": ["r²SCAN+rVV10 single point with electric field gradients (18 atoms, 100 k-points, spin-polarised): 60 s on 4 vCPUs (Intel Xeon).", "r²SCAN+rVV10 single point (18 atoms, 100 k-points, spin-polarised): 18 s on 16 vCPUs (AMD EPYC).", "Together these used 8.8 vCPU-minutes."]}}